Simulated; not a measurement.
{"formula": "Sc2BC2", "space_group": "I4/mmm", "property": "surface energy and work function", "of": {"face": "(1 1 0)", "termination": "Sc2BC2, with Sc2BC2 at 2.36 Å beneath it as cut"}, "method": {"name": "r²SCAN on a slab", "program": "dft", "known_error": "In our r²SCAN tests, work functions were 0.2 eV too low on average and up to 0.7 (37 faces of 16 crystals), and five elements' mean surface energies within 21% of measurement; compounds' are untested."}, "notes": ["Those differ slightly, which adds to the error of any difference between the runs, and can by itself fail a check.", "The surface stress is rough: in our test on one face of a metal, it went from 0.8 to 1.9 N/m with the mesh and the thickness.", "The cut breaks 23.9 Sc–Sc (3.14 to 3.33 Å) and 15.9 Sc–C (2.36 Å) bonds per nm², besides 15.9 Sc–B (2.86 Å) contacts, for the two new faces together.", "The slab is bare and stoichiometric. A learned potential (PET-OMat) chose its cut and starting positions, from which r²SCAN relaxed it. A reconstruction may have been missed, and no other thickness was tried."], "structure": {"cell": {"a": 3.334, "c": 10.655}, "sites": [["Sc", "4e", 0, 0, 0.3476], ["B", "2a", 0, 0, 0], ["C", "4e", 0, 0, 0.1386]], "relaxed_in": "r²SCAN", "starting_structure": "a calculated one from the Materials Project", "slab": {"atoms": 30, "thickness_A": 14.1, "surface_cell": {"a": 4.71, "b": 5.83, "gamma": 113.9}}}, "values": {"surface_energy_J_per_m2": 1.3, "work_function_eV": 3.22, "tensile_surface_stress_averaged_over_directions_N_per_m": 1.9, "outer_atoms_move_out_from_slab_middle_A": {"C": 0.02, "Sc": -0.08, "B": 0.06}}, "ground_state": {"method": "r²SCAN", "program": "dft", "energy_above_hull_meV_per_atom": 0, "magnetic_order": "none"}, "run_times": {"this_property": ["The learned potential PET-OMat, first guess at the structure, which DFT may not use (5 atoms): 7 s on 4 vCPUs (Intel Xeon).", "The learned potential PET-OMat, screening and relaxations of candidate slabs, 3 runs (at most 112 atoms): from 34 s (1 face) to 4.7 min (13 faces) on 16 vCPUs (Intel Xeon), summing to 6.3 min.", "r²SCAN relaxation in a fixed cell, 3 runs (cell with vacuum, 5 steps): from 8 s (15 atoms, 121 k-points) to 24 s (25 atoms, 121 k-points) on 16 vCPUs (AMD EPYC), summing to 49 s.", "r²SCAN single point (30 atoms, 144 k-points, cell with vacuum): 44 s on 16 vCPUs (AMD EPYC).", "r²SCAN single point, 4 runs: from 25 s (15 atoms, 289 k-points, cell with vacuum) to 51 s (5 atoms, 3,570 k-points) on 4 vCPUs (AMD EPYC), summing to 2.3 min.", "r²SCAN single point (25 atoms, 170 k-points, cell with vacuum): 46 s on 16 vCPUs (AMD EPYC).", "Together these used 2.5 vCPU-hours.", "These runs were for 3 cuts of its faces together."]}}